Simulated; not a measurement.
{"formula": "PaH3", "space_group": "Pm-3n", "property": "surface energy and work function", "of": {"face": "(1 1 0)", "terminations": ["2 H, with Pa at 0.25 Å beneath it as cut", "H, with Pa at 0.20 Å beneath it as cut"]}, "method": {"name": "r²SCAN on a slab", "program": "dft", "known_error": "In our r²SCAN tests on four faces of Fe and Ni, work functions were 0.25 to 1.0 eV too low, and Fe's mean surface energy matched measurement; other magnets' are untested."}, "notes": ["The slab was started in the crystal's magnetic order, and no other was tried at the face.", "Its f electrons can settle in other orbitals than the crystal's, which isn't checked directly. In our tests that moved a metal's surface energy by about 0.1 J/m², and made an oxide's far too high.", "The surface stress is rough: in our test on one face of a metal, it went from 0.8 to 1.9 N/m with the mesh and the thickness.", "The moments are sizes, for each element's outermost atoms, however deep those lie. Each is within a sphere whose radius is about 0.4 of its atom's shortest bond, so a change in that bond at the face changes the value by that alone.", "The slab's two sides differ, so its energy and stress are their means, and any pair of numbers is in the order of the terminations.", "The slab is bare and stoichiometric. A learned potential (PET-OMat) chose its cut and starting positions, from which r²SCAN relaxed it, with its middle held. A reconstruction may have been missed, and no other thickness was tried.", "The values leave out spin–orbit coupling.", "The remaining notes are on the crystal's structure and ground state.", "Few compounds of Pa have been made, so a missing competing phase is likelier than usual.", "A partly filled 5f shell has several states in r²SCAN, and a calculation can end in one that is up to 0.1 eV per atom above the lowest, with another gap and another ranking of the magnetic orders. In our tests, r²SCAN's volumes for metals with moments on uranium, plutonium or americium ran from 6% too small to 15% too large.", "The ground state's moments on protactinium are the spins alone, without the orbital moments that spin–orbit coupling brings. The real moments on protactinium, and their order, may be quite different, and in many such metals they vanish.", "DFT can miss strong correlation in the 5f bands of protactinium, so the real states at the Fermi level may be quite different.", "r²SCAN can give a metal moments that are too large, or that the real one lacks, and can choose the wrong order."], "caution": "The crystal's structure or ground state is in some doubt; see the notes after the results.", "structure": {"cell": {"a": 6.711}, "sites": [["Pa", "2a", 0, 0, 0], ["Pa", "6c", 0.25, 0, 0.5], ["H", "24k", 0, 0.1544, 0.303]], "relaxed_in": "r²SCAN", "starting_structure": "a calculated one from the Materials Project", "slab": {"atoms": 96, "thickness_A": 14.2, "surface_cell": {"a": 6.71, "b": 9.49, "gamma": 90.0}}}, "values": {"mean_surface_energy_J_per_m2": 1.17, "work_function_eV": [2.64, 2.96], "mean_tensile_surface_stress_averaged_over_directions_N_per_m": 0.9, "outer_atoms_move_out_from_slab_middle_A": [{"H": 0.09}, {"H": 0.13}], "moment_within_spheres_of_topmost_atoms_μB": [{"Pa": 0.73}, {"Pa": 0.94}], "their_moment_within_spheres_in_the_crystal_μB": [{"Pa": 0.97}, {"Pa": 0.97}]}, "ground_state": {"method": "r²SCAN", "program": "dft", "energy_above_hull_meV_per_atom": 0, "magnetic_order": "ferromagnetic"}, "notes_on_the_results": {"notes": ["The cut breaks 31.4 Pa–H (2.28 to 2.37 Å) and 15.7 Pa–Pa (3.36 to 3.75 Å) bonds per nm², besides 3.1 H–H (2.07 Å) contacts, for the two new faces together.", "The remaining notes are on the crystal's structure and ground state.", "Only estimates put some other structures of this formula higher, so one may still be lower. They rest partly on a stored DFT result in the DFT code's r²SCAN, and partly on a structure that a learned potential relaxed, and DFT didn't."]}, "run_times": {"this_property": ["The learned potential PET-OMat, first guess at the structure, which DFT may not use (32 atoms): 12 s on 4 vCPUs (AMD EPYC).", "The learned potential PET-OMat, screening and relaxations of candidate slabs, 5 runs: from 14 s (at most 96 atoms) to 3.5 min (at most 200 atoms, 5 faces) on 16 vCPUs (AMD EPYC), summing to 8.4 min.", "r²SCAN relaxation in a fixed cell, 5 runs (spin-polarised, cell with vacuum): from 3.5 min (64 atoms, 36 k-points, 6 steps) to 21 min (128 atoms, 18 k-points, 10 steps) on 16 vCPUs (AMD EPYC), summing to 52 min.", "r²SCAN single point, 8 runs (spin-polarised): from 69 s (32 atoms, 810 k-points) to 19 min (128 atoms, 36 k-points, cell with vacuum) on 16 vCPUs (AMD EPYC), summing to 53 min.", "Together these used 30 vCPU-hours.", "These runs were for 5 cuts of its faces together."]}}